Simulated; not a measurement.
{"formula": "GdOCl", "space_group": "P4/nmm", "property": "Mössbauer parameters", "of": {"nucleus": "155Gd"}, "method": {"name": "r²SCAN", "program": "dft", "known_error": "In our tests its isomer shifts missed 17 measured ones by 0.02 mm/s on average, of a range of 0.7."}, "notes": ["The parameters are for atoms at rest. Velocities are for the γ ray of 86.5 keV. The coupling is eQVzz, for the ground level's tabulated quadrupole moment Q of +1270 mb (Stone, IAEA, INDC(NDS)-0833, 2021).", "The isomer shift is against a source in SmPd₃, from the density at the nucleus by a straight line that is fitted to the measured shifts of 17 sites. Thirteen of those sites are in closely related silicides, and none is in an oxide. In our tests on three metals, Vzz was 0.4 to 1.6 times the measured one.", "Spin–orbit coupling is left out, which can move the gradients at and beside Gd. In our tests it moved some heavy elements' by next to nothing, and Bi's in Bi₂Se₃ by over half.", "The gradients are those of the magnetic state, whose order, uneven filling of the orbitals or slight distortion can give a site a gradient or an asymmetry that the structure's symmetry forbids.", "The remaining notes are on the crystal's structure and ground state.", "The gap in r²SCAN is typically 20 to 30% too narrow, by our tests.", "r²SCAN can choose the wrong magnetic order, or give one to a crystal that really has none."], "structure": {"origin_choice": 2, "cell": {"a": 3.935, "c": 6.759}, "sites": [["Gd", "2c", 0.25, 0.25, 0.1703], ["O", "2a", 0.75, 0.25, 0], ["Cl", "2c", 0.25, 0.25, 0.6303]], "relaxed_in": "r²SCAN", "starting_structure": "a calculated one from the Materials Project"}, "values": {"sites": {"Gd": {"isomer_shift_mm_per_s": 0.54, "quadrupole_coupling_mm_per_s": 4.88, "Vzz_1e21_V_per_m2": 11.1, "asymmetry": 0, "Vzz_axis": "along c"}}}, "ground_state": {"method": "r²SCAN", "program": "dft", "energy_above_hull_meV_per_atom": 0, "magnetic_order": "antiferromagnetic"}, "notes_on_the_results": {"notes": ["No hyperfine field is given, since in our tests at Eu and Gd its contact part was 3 to 8 times the whole measured field."]}, "run_times": {"this_property": ["r²SCAN single point with electric field gradients (12 atoms, 196 k-points, spin-polarised): 27 s on 4 vCPUs (AMD EPYC)."]}}